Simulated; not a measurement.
{"formula": "V5Mo3", "space_group": "P4/mmm", "property": "orbital make-up of the electronic states", "method": {"name": "r²SCAN, with Löwdin's projections of the states", "program": "our DFT code", "known_error": "In our tests on 61 crystals, our DFT code and VASP agreed within 0.05 eV on a centre and 1 point on a share nine times in ten, but another choice of orbitals often changes a share by 10 to 60% of itself, and typically moves a centre by 0.1 eV, or by 0.3 for an early metal's d and 0.7 for a metal's p."}, "notes": ["Our DFT code projects the states on free atoms' orbitals, made orthogonal by Löwdin's method, and our own script averages over energy, so counts and shares are approximate.", "A shell's centre is the mean energy of the middle 80% of its filled states, over all its element's atoms, and its marks are the means around their 10% and 90% points. Its count includes its share of the bonds, so a formally empty shell has one too.", "Energies are from the Fermi level, and states are counted down to −17 eV. A shell may have gaps between its marks, so its centre is a mean and needn't be a level. Weight in a distant band can pull a mark far out, and the centre too.", "Densities of states are of both spins, and are converged to about 5%, except beside narrow peaks and in dips. Those at the Fermi level are averaged over about 0.1 eV, so beside a steep edge they take in its tail.", "The rest of the states lies in shells that aren't named, such as most elements' outer s, or in no orbital, as between the atoms. Most metals' empty p shells aren't projected on, so their neighbours' counts and shares take in part of that weight."], "values": {"filled_shells": {"V 3d": {"electrons_per_atom": 3.9, "centre_eV": -1.46, "lower_mark_eV": -3.3, "upper_mark_eV": -0.3}, "Mo 4d": {"electrons_per_atom": 5.4, "centre_eV": -2.14, "lower_mark_eV": -3.7, "upper_mark_eV": -0.5}}, "states_at_the_fermi_level_per_eV_per_atom": 1.05, "mean_states_per_eV_per_atom_in_ranges_from_the_fermi_level": {"−1.5 to 0 eV": 1.5, "−0.3 to 0 eV": 1.36, "0 to 0.3 eV": 0.75, "0 to 1.5 eV": 0.61}, "shares_at_the_fermi_level_percent": {"V 3d": 62, "Mo 4d": 24, "the rest": 15}, "states_at_the_fermi_level_per_eV_per_atom_of_its_element": {"V 3d": 1.04, "Mo 4d": 0.66}}, "structure": {"cell": {"a": 3.045, "c": 12.1}, "sites": [["V", "1a", 0, 0, 0], ["V", "2g", 0, 0, 0.2502], ["V", "2h", 0.5, 0.5, 0.3759], ["Mo", "1b", 0, 0, 0.5], ["Mo", "2h", 0.5, 0.5, 0.1272]], "relaxed_in": "r²SCAN", "starting_structure": "a calculated one from the Open Quantum Materials Database"}, "ground_state": {"method": "r²SCAN", "program": "our DFT code", "energy_above_hull_meV_per_atom": 12, "magnetic_order": "none"}, "notes_on_the_results": {"notes": ["Within 1.5 eV of the Fermi level the density of states, per eV and atom and averaged over about 0.1 eV, is highest (1.97) at −0.50 eV. It stays above half of that from −2.28 to +0.03 eV, which reaches beyond those 1.5 eV. Within 1.5 eV of the Fermi level it is lowest (0.38) at +0.60 eV."]}, "run_times": {"this_property": ["Our DFT code, r²SCAN single point with density of states (8 atoms, 432 k-points, 2,904-point k-mesh for the density of states): 18 s on 16 vCPUs (AMD EPYC)."]}}